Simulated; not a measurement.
{"formula": "ZnV2S4", "space_group": "Ima2", "property": "band gap and magnetic moments under pressure", "method": {"name": "r²SCAN, from cells of slightly less and more volume with the shape and atoms relaxed, at 0 K", "program": "dft", "known_error": "In our tests of r²SCAN on nine mostly stiff crystals without moments, the gap's dE/d ln V was on average 1.0 eV from the measured one and its dE/dP 7 meV per GPa, though a soft crystal's error per GPa can be many times that, and those tests say nothing of a magnet's slopes."}, "notes": ["The remaining notes are on the crystal's structure and ground state.", "r²SCAN can choose the wrong magnetic order, or give one to a crystal that really has none."], "caution": "Some of these results are doubtful; see the notes after them.", "values": {"gap_slope_with_pressure_meV_per_GPa": null, "gap_slope_with_log_volume_eV": null, "least_direct_gap_slope_with_log_volume_eV": null, "log_moment_slope_with_log_volume": 0.3, "hydrostatic_bulk_modulus_GPa": 93.9}, "structure": {"cell": {"a": 7.16, "b": 9.755, "c": 7.188}, "sites": [["Zn", "4b", 0.25, 0.1254, 0], ["V", "4a", 0, 0, 0.4874], ["V", "4b", 0.25, 0.7281, 0.204], ["S", "4b", 0.25, 0.0124, 0.7106], ["S", "4b", 0.25, 0.5171, 0.7517], ["S", "8c", 0.0207, 0.747, 0.9612]], "relaxed_in": "r²SCAN", "starting_structure": "a calculated one from the Alexandria database"}, "ground_state": {"method": "r²SCAN", "program": "dft", "energy_above_hull_meV_per_atom": 19, "band_gap_eV": 0.44, "magnetic_order": "ferromagnetic"}, "notes_on_the_results": {"notes": ["With 2% less and more volume (steps of 0.02 in ln V), and the shape and atoms relaxed, in the same magnetic order, the pressure changes by +1.96 and −1.80 GPa, which is a bulk modulus of 93.9 GPa. Each 1% of volume changes a by 0.30%, b by 0.41% and c by 0.29%.", "The r²SCAN gap changes by −64 meV when squeezed and by −3 meV when stretched. Those make no single slope. The squeezed side alone gives a dE/d ln V of 3.19 eV and the stretched side −0.14, and neither counts as a result.", "The least direct gap changes by +29 meV when squeezed and by −46 meV when stretched. Those make no single slope. The squeezed side alone gives a dE/d ln V of −1.44 eV and the stretched side −2.32, and neither counts as a result.", "The integral of the spin density's size, which is 0.68 μB per atom, changes by −0.59% when squeezed and by +0.59% when stretched, so d ln m/d ln V is 0.30. The net moment doesn't change.", "The remaining notes are on the crystal's structure and ground state.", "Without a U, the gap in r²SCAN of a compound with moments on an open d shell can be several times too narrow."]}, "run_times": {"this_property": ["r²SCAN relaxation in a fixed cell, 8 runs (14 atoms, 144 k-points, spin-polarised): from 23 s (3 steps) to 48 s (6 steps) on 16 vCPUs, summing to 4.3 min.", "r²SCAN single point with band energies, 3 runs (14 atoms, 144 k-points, spin-polarised): from 14 s (bands at 21 k-points) to 20 s (bands at 40 k-points) on 16 vCPUs (AMD EPYC), summing to 48 s.", "Together these used 82 vCPU-minutes."]}}